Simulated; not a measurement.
{"formula": "Ir", "space_group": "Fm-3m", "property": "relaxed structure and ground state", "method": {"name": "PBE+D3", "program": "dft", "in_general": "The crystal is relaxed with density functional theory in a plane-wave PAW code, using PBE+D3, with spin. That is PBE, a GGA functional, with the D3(BJ) correction for dispersion forces. DFT starts from a learned potential's guess (PET-MAD or PET-OMat) where that lies near the starting structure, and from the starting structure too where the guess goes far. A few collinear magnetic orders are tried wherever a moment survives, and the relaxation keeps the starting symmetry unless such an order lowers it. All this is at 0 K, for perfectly ordered crystals, without zero-point energy, spin–orbit coupling or a Hubbard U."}, "values": {"volume_Å3_per_atom": 14.16, "density_g_per_cm3": 22.54, "formation_energy_eV_per_atom": 0.0, "band_gap_eV": 0.0, "magnetic_order": "none"}, "structure": {"cell": {"a": 3.84}, "sites": [["Ir", "4a", 0, 0, 0]], "relaxed_in": "PBE+D3", "starting_structure": "a measured one from the Crystallography Open Database", "before_relaxation": {"space_group": "Fm-3m", "cell": {"a": 3.839}, "sites": [["Ir", "4a", 0, 0, 0]]}}, "measured": ["Measured at an unlisted temperature: a = 3.839 Å (Wyckoff, Crystal Structures, volume 1, 1963; COD 9008470). The relaxed volume is 0.1% larger."], "notes_on_the_results": {"notes": ["Relaxed Ir: space group Fm-3m, 1 atom in the primitive cell, 14.16 Å³ per atom, 22.54 g/cm³", "Neighbours: Ir has 12 Ir at 2.72 Å [cuboctahedron].", "Formation energy: 0.000 eV per atom, from fcc Ir (space group Fm-3m).", "Magnetism: no moments. No lower state came from starting with parallel or opposed spins.", "Band gap (PBE+D3): none, so it is a metal. The density of states at the Fermi level, averaged over about 0.1 eV, is 0.91 per eV per atom."]}, "run_times": {"this_calculation": ["PBE+D3 single point, 5 runs: from 1 s (1 atom, 9×9×9 k-mesh, spin-polarised) to 4 s (2 atoms, 2,048 k-points, spin-polarised, light settings) on 4 vCPUs (AMD EPYC), summing to 10 s.", "PBE+D3 relaxation, 2 runs (1 atom): 3 s (24×24×24 k-mesh, 4 steps) and 7 s (18×18×18 k-mesh, 5 steps) on 4 vCPUs.", "PBE+D3 single point with band energies (1 atom, 14×14×14 k-mesh, bands at 413 k-points): 2 s on 4 vCPUs (AMD EPYC).", "s-dftd3, D3 dispersion energies at several volumes (1 atom): 2 s on 4 vCPUs (AMD EPYC).", "Together these used 96 vCPU-seconds."]}}